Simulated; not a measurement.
{"formula": "K2CuTaSe4", "space_group": "Fddd", "property": "effective masses", "method": {"name": "r²SCAN+rVV10 without spin–orbit coupling or phonons, as the bare bands' conductivity masses, averaged over each edge's carriers at 300 K", "program": "The DFT code and BoltzTraP2 26.3.1", "known_error": "In our tests against HSE06 with spin–orbit coupling, r²SCAN's mean masses were 8% off for the electrons of 12 semiconductors and 13% off for the holes of nine, which were mostly too light."}, "notes": ["A carrier's mass is the harmonic mean over directions.", "The distance to the next band is the least at one k-point, among the states within 0.1 eV of the edge.", "Spin–orbit coupling on its heavy atoms can change the masses markedly.", "Coordinates of k are in the reciprocal axes of the conventional cell.", "The remaining notes are on the crystal's structure and ground state.", "r²SCAN+rVV10 puts Cu's and Ag's filled d levels too high, so such a compound's gap is typically 0.6 to 1.1 eV too narrow, and can close."], "values": {"electron_mass_mₑ": 1.9, "electron_masses_by_direction_mₑ": {"along a": 0.99, "along b": 2.0, "along c": 11}, "electron_density_of_states_mass_mₑ": 3.9, "effective_density_of_conduction_states_at_300_K_per_cm3": 1.9e+20, "conduction_bottom_at": "zone-boundary point k = (0, 0, 1)", "distance_to_the_next_conduction_band_eV": 0.0, "hole_mass_mₑ": 1.9, "hole_masses_by_direction_mₑ": {"along a": 0.91, "along b": 2.5, "along c": 11}, "hole_density_of_states_mass_mₑ": 4.2, "effective_density_of_valence_states_at_300_K_per_cm3": 2.2e+20, "valence_top_at": "near k = (0.47, 0, 0)", "distance_to_the_next_valence_band_eV": 0.0}, "structure": {"origin_choice": 2, "cell": {"a": 5.704, "b": 13.408, "c": 23.821}, "sites": [["K", "16g", 0.125, 0.125, 0.445], ["Cu", "8a", 0.125, 0.125, 0.125], ["Ta", "8b", 0.125, 0.125, 0.625], ["Se", "32h", 0.1192, 0.271, 0.9328]], "relaxed_in": "r²SCAN+rVV10", "starting_structure": "a measured one from the Crystallography Open Database"}, "ground_state": {"method": "r²SCAN+rVV10", "program": "dft", "energy_above_hull_meV_per_atom": 0, "magnetic_order": "none"}, "notes_on_the_results": {"notes": ["Two bands meet at the conduction bottom."]}, "run_times": {"this_property": ["r²SCAN+rVV10 single point with band energies, 5 runs (16 atoms, 20 k-points): from 12 s (bands at 40 k-points) to 67 s (bands at 320 k-points) on 16 vCPUs (AMD EPYC), summing to 3.3 min.", "r²SCAN+rVV10 single point with band energies, 2 runs (16 atoms, 20 k-points): 17 s (bands at 2 k-points) and 19 s (bands at 5 k-points) on 4 vCPUs (AMD EPYC).", "BoltzTraP2, band interpolation and Boltzmann transport (16 atoms, 11 bands, 497 irreducible k-points): 23 s on 4 vCPUs (Intel Xeon).", "Together these used 57 vCPU-minutes."]}}